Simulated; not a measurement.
{"formula": "C10H26IKN2O6", "space_group": "P-1", "property": "Seebeck coefficient against doping and temperature", "of": {"carriers": "electrons"}, "method": {"name": "Boltzmann equation at a constant relaxation time, on HSE06's bands with spin–orbit coupling, as our own script fitted them to its levels and r²SCAN's", "program": "The DFT code and BoltzTraP2 26.3.1", "known_error": "In our only tests with gaps over 1 eV in r²SCAN, on three oxides and TiCoSb, whose gaps reach 2.2 eV, it fell short of all 14 measured coefficients, typically by a third."}, "notes": ["BoltzTraP2 interpolated the bands from 142 k-points that symmetry leaves distinct, and misses further points near the edges by about 2 meV.", "Each mass is that of one parabolic band with as many electrons and the same conductivity or Seebeck coefficient.", "The values without an axis are for grains of all orientations side by side. In so low a symmetry the axes are the conductivity's principal ones, which are found anew at each doping and temperature.", "While one sign of carrier conducts, the coefficient depends on how the relaxation time changes with energy, and not on its length. The second set of values has scattering in proportion to the density of states, which in doped crystals missed measurements by more, nearly always falling short, and sometimes had the wrong sign.", "The highest power factor is sought among the dopings of 10¹⁷ to 10²¹ per cm³ that give the coefficient the carriers' own sign, and leave the Fermi level within 0.5 eV of the gap.", "Doping only moves the Fermi level in the static crystal's bands, which is crude at 10²¹ per cm³. Phonon drag and polarons are left out, and whether the crystal can be so doped or so heated isn't calculated.", "The remaining notes are on the crystal's structure and ground state.", "The gap in r²SCAN+rVV10 is typically 20 to 30% too narrow, by our tests.", "With spin–orbit coupling a gap in r²SCAN+rVV10 is usually too narrow, so it needn't be nearer the real one than the gap without."], "caution": "The crystal's structure or ground state is in some doubt; see the notes after the results.", "structure": {"cell": {"a": 5.646, "b": 5.546, "c": 13.739, "alpha": 84.82, "beta": 82.92, "gamma": 75.9}, "sites": [["K", "1a", 0, 0, 0], ["C", "2i", 0.2778, 0.6183, 0.7755], ["C", "2i", 0.3339, 0.3225, 0.6487], ["C", "2i", 0.3391, 0.7208, 0.2436], ["C", "2i", 0.4133, 0.3746, 0.3638], ["C", "2i", 0.4142, 0.917, 0.1683], ["O", "2i", 0.2579, 0.5121, 0.042], ["O", "2i", 0.2319, 0.0926, 0.1511], ["O", "2i", 0.3697, 0.1072, 0.869], ["N", "2i", 0.4623, 0.4598, 0.7058], ["H", "2i", 0.1503, 0.7515, 0.7323], ["H", "2i", 0.1828, 0.4988, 0.8241], ["H", "2i", 0.3511, 0.4556, 0.9811], ["H", "2i", 0.1995, 0.4593, 0.6095], ["H", "2i", 0.2106, 0.8153, 0.302], ["H", "2i", 0.2446, 0.2034, 0.7002], ["H", "2i", 0.2797, 0.4903, 0.4148], ["H", "2i", 0.2473, 0.6108, 0.2057], ["H", "2i", 0.2525, 0.3542, 0.0809], ["H", "2i", 0.3732, 0.7163, 0.8171], ["H", "2i", 0.3207, 0.2758, 0.3213], ["H", "2i", 0.4703, 0.2125, 0.5968], ["H", "2i", 0.4475, 0.7558, 0.5969], ["I", "1b", 0, 0, 0.5]], "relaxed_in": "r²SCAN+rVV10", "starting_structure": "a measured one from the Crystallography Open Database"}, "values": {"net_doping_per_cm3": [1e+18, 1e+19, 1e+20, 1e+21], "seebeck_coefficient_microvolt_per_K": {"300 K": [-648, -450, -260, -106], "600 K": [-738, -539, -342, -152], "900 K": [-769, -570, -372, -174]}, "seebeck_coefficient_with_scattering_by_density_of_states_microvolt_per_K": {"300 K": [-545, -348, -167, -53], "600 K": [-675, -477, -283, -120], "900 K": [-738, -540, -344, -162]}, "seebeck_coefficient_by_axis_microvolt_per_K": {"best conducting": {"300 K": [-663, -466, -275, -115], "600 K": [-748, -550, -352, -159], "900 K": [-775, -577, -378, -178]}, "second": {"300 K": [-627, -429, -239, -90], "600 K": [-718, -520, -323, -136], "900 K": [-757, -558, -360, -167]}, "third": {"300 K": [-628, -430, -240, -89], "600 K": [-721, -523, -326, -138], "900 K": [-757, -558, -360, -160]}}, "conductivity_over_relaxation_time_1e18_per_ohm_m_s": {"300 K": [0.011, 0.11, 1.1, 7.8], "600 K": [0.0075, 0.075, 0.73, 6.3], "900 K": [0.0058, 0.058, 0.57, 5.1]}, "conductivity_over_relaxation_time_by_axis_1e18_per_ohm_m_s": {"best conducting": {"300 K": [0.019, 0.19, 1.8, 15], "600 K": [0.014, 0.14, 1.4, 12], "900 K": [0.011, 0.11, 1.1, 10]}, "second": {"300 K": [0.0085, 0.084, 0.77, 4.9], "600 K": [0.0048, 0.048, 0.46, 3.6], "900 K": [0.0034, 0.034, 0.34, 2.9]}, "third": {"300 K": [0.006, 0.06, 0.55, 3.5], "600 K": [0.0035, 0.035, 0.34, 2.7], "900 K": [0.0025, 0.025, 0.25, 2.1]}}, "fermi_level_above_the_conduction_band_bottom_eV": {"300 K": [-0.13, -0.07, 0.0, 0.08], "600 K": [-0.33, -0.21, -0.08, 0.05], "900 K": [-0.54, -0.36, -0.18, 0.01]}, "conductivity_mass_in_electron_masses": {"300 K": [2.5, 2.5, 2.7, 3.6], "600 K": [3.8, 3.8, 3.8, 4.5], "900 K": [4.8, 4.8, 4.9, 5.5]}, "seebeck_mass_in_electron_masses": {"300 K": [3.3, 3.3, 3.4, 3.9], "600 K": [3.3, 3.3, 3.3, 3.1], "900 K": [2.8, 2.8, 2.8, 2.5]}, "highest_power_factor_over_relaxation_time_1e10_W_per_m_K2_s": {"300 K": 9.7, "600 K": 15, "900 K": 16}, "doping_at_that_power_factor_per_cm3": {"300 K": 5e+20, "600 K": 7e+20, "900 K": 8e+20}, "seebeck_coefficient_at_that_power_factor_microvolt_per_K": {"300 K": -147, "600 K": -183, "900 K": -194}, "gap_of_these_bands_eV": 5.66}, "ground_state": {"method": "r²SCAN+rVV10", "program": "dft", "energy_above_hull_meV_per_atom": 115, "magnetic_order": "none"}, "notes_on_the_results": {"notes": ["The bands are r²SCAN's, corrected by a fit to HSE06's own levels at 49 k-points. Near the edges the fit misses a point that is left out of it by about 15 meV, on average.", "The bands have a gap of 5.66 eV, against a gap of 4.81 eV in r²SCAN with spin–orbit coupling.", "Within 0.3 eV of their bottom, the conduction bands have minima at Γ (one valley), at the zone-boundary point k = (0, 0.5, 0) (one valley, 0.01 eV higher) and at the zone-boundary point k = (0, 0.5, 0.5) (one valley, 0.08 eV higher). Here k is in the reciprocal axes of the conventional cell. Near the conduction band's bottom the fit misses one of HSE06's own levels by 86 meV, so a valley there may be only the fit's, and the electrons' masses and coefficients may be well off. Valleys with a barrier of under 15 meV between them count as one.", "The remaining notes are on the crystal's structure and ground state.", "The crystal's relaxation moved far from the starting structure.", "Its volume ends 6% smaller than in the measured structure from which it began. The calculation leaves out thermal and zero-point expansion."]}, "run_times": {"this_property": ["r²SCAN single point, 2 runs (46 atoms): 9 s (24 k-points) and 22 s (112 k-points) on 16 vCPUs (AMD EPYC).", "r²SCAN single point with band energies, 2 runs (46 atoms, 24 k-points): 12 s (bands at 14 k-points) and 15 s (bands at 77 k-points) on 16 vCPUs (AMD EPYC).", "r²SCAN+SOC single point with band energies, 5 runs (46 atoms, 24 k-points): from 26 s (bands at 7 k-points) to 57 s (bands at 58 k-points) on 16 vCPUs, summing to 3.4 min.", "Gaussian-process model of a hybrid's correction to the bands, 4 runs: 1 to 2 s each on 4 vCPUs, summing to 5 s.", "HSE06+SOC single point with band energies, 3 runs (46 atoms, 12 k-points, light settings): from 1.8 min (bands at 18 k-points) to 1.8 min (bands at 12 k-points) on 32 vCPUs (AMD EPYC), summing to 5.3 min.", "BoltzTraP2, band interpolation and Boltzmann transport (46 atoms, 9 bands, 142 irreducible k-points): 6 s on 4 vCPUs (Intel Xeon).", "BoltzTraP2, band interpolation and search for valleys (46 atoms, 9 bands, 142 irreducible k-points): 3 s on 4 vCPUs (Intel Xeon).", "Together these used 4.0 vCPU-hours."]}}